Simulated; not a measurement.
{"formula": "YCrO4", "space_group": "I4_122", "property": "quasiparticle band gap", "method": {"name": "G₀W₀ from HSE06, without phonons or spin–orbit coupling, but for the values that name the coupling", "program": "VASP 6.6.1", "known_error": "In our tests on 15 magnetic insulators of 3d metals, G₀W₀ from HSE06 was within 0.45 eV of the measured gap, mostly an optical one, in five of divalent manganese, and 0.8 to 1.8 eV too wide in the others, but in one more, which r²SCAN leaves nearly without a gap, it was 1.1 eV too narrow."}, "notes": ["The d orbitals of Cr are filled as in the ground state, but neither HSE06 nor G₀W₀ has a U.", "The least direct gap is taken within one spin.", "HSE06 can hold up moments and open a false gap in a compound that is really a metal, as many with one d electron or a mixed valence are.", "VASP gives the quasiparticle levels, in the ground state's magnetic order, and our own scripts extrapolate them in k-points and basis and interpolate them between k-points.", "Coordinates of k are in the reciprocal axes of the conventional cell.", "The remaining notes are on the crystal's structure and ground state.", "r²SCAN+U can choose the wrong magnetic order, or give one to a crystal that really has none.", "With a U, an order of the d orbitals can distort a crystal far more than it really does."], "values": {"band_gap_eV": 2.45, "gap_type": "indirect", "valence_top_at": "zone-boundary point k = (0.5, 0.5, 0.5)", "conduction_bottom_at": "Γ", "least_direct_gap_eV": 2.68, "least_direct_gap_at": "Γ", "numerical_error_eV": 0.15, "band_gap_with_spin_orbit_eV": 2.44, "band_gap_in_HSE06_eV": 1.99, "distance_between_the_two_spins'_valence_tops_eV": 2.03, "distance_between_the_two_spins'_conduction_bottoms_eV": 0.43, "quasiparticle_weight_at_valence_top": 0.76, "quasiparticle_weight_at_conduction_bottom": 0.75}, "structure": {"cell": {"a": 7.114, "c": 6.245}, "sites": [["Y", "4a", 0, 0, 0], ["Cr", "4b", 0, 0, 0.5], ["O", "16g", 0.0049, 0.6829, 0.9237]], "relaxed_in": "r²SCAN+U (U = 1 eV on Cr)", "starting_structure": "a measured one from the Crystallography Open Database"}, "ground_state": {"method": "r²SCAN+U", "program": "our DFT code", "energy_above_hull_meV_per_atom": 0, "band_gap_eV": 0.39, "magnetic_order": "ferromagnetic"}, "notes_on_the_results": {"notes": ["Both edges belong to the majority spin.", "The valence top of the majority spin lies 2.03 eV above the other spin's, and the conduction bottom of the majority spin lies 0.43 eV below the other spin's. The two bottoms lie 0.65 eV apart in r²SCAN+U and 0.58 eV apart in HSE06.", "By their charge within the atoms' spheres, the states at the top are 46% Cr d and 38% O p, and those at the bottom 63% Cr d and 17% O p. Those at the other spin's bottom are 68% Cr d. In these runs HSE06's own gap is 1.99 eV. The electrons' permittivity ε∞, in the RPA on HSE06's orbitals, is 3.5 on the finest mesh. The quasiparticles' weights Z are 0.76 at the top and 0.75 at the bottom.", "Convergence: meshes of 4 and 8 k-points, with the screening and the empty bands cut off at 100 eV, put the two edge states 2.60 eV apart. Extrapolating the mesh changes that by −0.02 eV, and extrapolating the basis by −0.13 eV. These steps are numerical, and only their sum is G₀W₀'s gap. The basis's effect was found by G₀W₀ from r²SCAN+U on a coarse mesh, with cutoffs of up to 360 eV, and carried to these states by a fit on their orbitals. The gap's numerical error is about ±0.15 eV, mostly from the basis. The error of the conduction bottoms' distance is about ±0.16 eV.", "With spin–orbit coupling and the spins along c, the gap is 2.44 eV and the two spins' conduction bottoms lie 0.45 eV apart. The shifts are those of like states in self-consistent r²SCAN+U, at the edges' k-points and others near them in energy. That run has a U of 4 eV, starts from the collinear filling of the d orbitals, and tries no other.", "The remaining notes are on the crystal's structure and ground state.", "The crystal's structure is within 0.1 Å of space group I4_1/amd.", "The crystal's relaxation began in space group I4_1/amd with 12 atoms in the primitive cell, and didn't keep that symmetry."]}, "run_times": {"this_property": ["VASP, G₀W₀@HSE06 quasiparticle energies with ground states in r²SCAN+U and HSE06, 2 runs (12 atoms, 416 bands, 100 eV screening cutoff, spin-polarised): 12 min (4 k-points) and 29 min (2×2×2 k-mesh) on 16 vCPUs.", "VASP, G₀W₀@r²SCAN+U quasiparticle energies with their ground state (12 atoms, 2 k-points, 416 bands, 100 eV screening cutoff, spin-polarised): 3.8 min on 16 vCPUs (Intel Xeon).", "VASP, G₀W₀@r²SCAN+U quasiparticle energies with their ground state, 2 runs (12 atoms, 2 k-points, spin-polarised): 13 min (1,568 bands, 260 eV screening cutoff) and 31 min (2,496 bands, 360 eV screening cutoff) on 32 vCPUs (AMD EPYC).", "VASP, r²SCAN+U band energies with and without spin–orbit coupling, including their ground state (12 atoms, 2 k-points, spin-polarised): 7.5 min on 16 vCPUs (AMD EPYC).", "Together these used 37 vCPU-hours."]}}